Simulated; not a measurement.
{"formula": "SrPd3AgAu", "space_group": "P-6m2", "property": "electric field gradients and quadrupole couplings", "method": {"name": "r²SCAN", "program": "our DFT code", "known_error": "These runs use's own PAW data, which differ from the ground state's."}, "notes": ["The gradients are for atoms at rest. Vzz is the tensor's principal value of largest size. A coupling is the size of eQVzz/h, for the isotope's tabulated quadrupole moment Q (Stone, IAEA, INDC(NDS)-0833, 2021).", "Spin–orbit coupling is left out, which can move the gradients at and beside Au. In our tests it moved some heavy elements' by next to nothing, and Bi's in Bi₂Se₃ by over half."], "caution": "Some of these results are doubtful; see the notes after them.", "values": {"sites": {"Sr": {"Vzz_1e21_V_per_m2": 4.23, "asymmetry": 0.0, "isotope": "87Sr", "quadrupole_coupling_size_MHz": 31.2, "highest_NQR_line_MHz": 5.2}, "Pd": {"Vzz_1e21_V_per_m2": 6.15, "asymmetry": 0.67, "isotope": "105Pd", "quadrupole_coupling_size_MHz": 98.1, "highest_NQR_line_MHz": 27.4}, "Ag": {"Vzz_1e21_V_per_m2": -12.1, "asymmetry": 0.0}, "Au": {"Vzz_1e21_V_per_m2": -25.0, "asymmetry": 0.0, "Vzz_axis": "along c", "isotope": "197Au", "quadrupole_coupling_size_MHz": 331, "highest_NQR_line_MHz": 165}}}, "structure": {"cell": {"a": 5.511, "c": 4.478}, "sites": [["Sr", "1a", 0, 0, 0], ["Pd", "3k", 0.4999, 0.5001, 0.5], ["Ag", "1c", "1/3", "2/3", 0], ["Au", "1e", "2/3", "1/3", 0]], "relaxed_in": "r²SCAN", "starting_structure": "a calculated one from the Open Quantum Materials Database"}, "ground_state": {"method": "r²SCAN", "program": "our DFT code", "energy_above_hull_meV_per_atom": 5, "magnetic_order": "none"}, "notes_on_the_results": {"notes": ["By Löwdin's projections in our DFT code, Au's d orbitals hold 9.71 electrons, and dxy + dx²−y² − (dxz + dyz)/2 − dz² is +0.04, with z along the axis of Vzz. These counts move charge from anions to cations, so they compare only between sites with like neighbours, and to about 0.03 electron. A positive imbalance makes Vzz more positive, but uneven p orbitals, which aren't counted, often outweigh it.", "The gradient at Pd is what is left of large parts that cancel. In our repeats of gradients over 0.3 × 10²¹ V/m² that passed our other checks, our DFT code's and VASP's sizes differed by over a quarter at 3 of 36 sites of Pd.", "The gradient at Au is less sure than the known error says. Those of linear gold(I) were 11 to 38% too small, and those of square-planar gold(III) up to 1.9 mm/s off, most of all where the measured one is near zero.", "At Sr, Pd and Ag, a coarser mesh of k-points may change the gradient by up to a quarter, or by 0.04 × 10²¹ V/m² where it is small."]}, "run_times": {"this_property": ["Our DFT code, r²SCAN single point with electric field gradients (6 atoms, 4,050 k-points): 60 s on 4 vCPUs (Intel Xeon).", "Our DFT code, r²SCAN single point with electric field gradients on a coarser k-mesh as a check (6 atoms, 2,016 k-points): 51 s on 4 vCPUs (Intel Xeon).", "Our DFT code, r²SCAN single point (6 atoms, 891 k-points): 22 s on 4 vCPUs (AMD EPYC).", "Together these used 8.9 vCPU-minutes."]}}